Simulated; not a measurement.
{"formula": "UCo", "space_group": "I2_13", "property": "surface energy and work function", "of": {"face": "(2 1 1)", "terminations": ["UCo, with U at 0.57 Å beneath it as cut", "UCo, with UCo at 0.21 Å and Co at 0.80 Å beneath it as cut"]}, "method": {"name": "r²SCAN on a slab", "program": "dft", "known_error": "In our r²SCAN tests, work functions were 0.2 eV too low on average and up to 0.7 (37 faces of 16 crystals), and five elements' mean surface energies within 21% of measurement; compounds' are untested."}, "notes": ["The slab has no spin, so any moment that U or Co would take up at the face is left out.", "The surface stress is rough: in our test on one face of a metal, it went from 0.8 to 1.9 N/m with the mesh and the thickness.", "The cut breaks 33.4 U–Co (2.58 to 2.85 Å), 6.3 Co–Co (2.61 Å) and 6.3 U–U (2.73 Å) bonds per nm², for the two new faces together.", "The slab's two sides differ, so its energy and stress are their means, and any pair of numbers is in the order of the terminations.", "The slab is bare and stoichiometric. A learned potential (PET-OMat) chose its cut and starting positions, from which r²SCAN relaxed it, with its middle held. A reconstruction may have been missed, and no other thickness was tried.", "The values leave out spin–orbit coupling.", "The remaining notes are on the crystal's structure and ground state.", "DFT can miss strong correlation in the 5f bands of uranium, so the real states at the Fermi level may be quite different."], "caution": "The crystal's structure or ground state is in some doubt; see the notes after the results.", "structure": {"cell": {"a": 6.258}, "sites": [["U", "8a", 0.0349, 0.0349, 0.0349], ["Co", "8a", 0.2968, 0.2968, 0.2968]], "relaxed_in": "r²SCAN", "starting_structure": "a measured one from the Crystallography Open Database", "slab": {"atoms": 40, "thickness_A": 12.8, "surface_cell": {"a": 5.42, "b": 8.85, "gamma": 90.0}}}, "values": {"mean_surface_energy_J_per_m2": 2.21, "work_function_eV": [3.39, 3.62], "mean_tensile_surface_stress_averaged_over_directions_N_per_m": 1.6, "outer_atoms_move_out_from_slab_middle_A": [{"Co": -0.38, "U": -0.28}, {"U": -0.2, "Co": -0.38}]}, "ground_state": {"method": "r²SCAN", "program": "dft", "energy_above_hull_meV_per_atom": 0, "magnetic_order": "none"}, "notes_on_the_results": {"notes": ["Another cut of this face gives 2.29 J/m², as the mean of its two sides.", "The remaining notes are on the crystal's structure and ground state.", "Spin–orbit coupling takes the ground state's density of states at the Fermi level from 0.84 to 1.24 per eV per atom. So large a change may come from a sharp peak, and is then unreliable."]}, "run_times": {"this_property": ["The learned potential PET-OMat, first guess at the structure, which DFT may not use (8 atoms): 8 s on 4 vCPUs (AMD EPYC).", "The learned potential PET-OMat, screening and relaxations of candidate slabs, 3 runs (at most 112 atoms): from 58 s (1 face) to 4.1 min (8 faces) on 16 vCPUs (AMD EPYC), summing to 6.3 min.", "r²SCAN relaxation in a fixed cell, 4 runs (cell with vacuum): from 2.1 min (24 atoms, 49 k-points, 7 steps) to 5.8 min (40 atoms, 35 k-points, 8 steps) on 16 vCPUs (Intel Xeon), summing to 15 min.", "r²SCAN single point, 5 runs: from 2.0 min (32 atoms, 81 k-points, cell with vacuum) to 6.5 min (40 atoms, 70 k-points, cell with vacuum) on 16 vCPUs (Intel Xeon), summing to 18 min.", "r²SCAN single point, 2 runs (8 atoms): 5.8 min (1,701 k-points) and 5.8 min (1,500 k-points) on 4 vCPUs (Intel Xeon).", "Together these used 11 vCPU-hours.", "These runs were for 4 cuts of its faces together."]}}